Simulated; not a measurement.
{"formula": "RbLaPuCl6", "space_group": "P-31c", "property": "relaxed structure and formation energy", "method": {"name": "r²SCAN+rVV10", "program": "dft", "known_error": "On compounds of Pa to Cm in our tests, with or without rVV10, it missed over 50 measured formation enthalpies by 0.07 to 0.08 eV per atom and 147 volumes by 2.2% on average."}, "notes": ["A learned potential took the relaxation's first steps, and DFT finished it. No distortion of lower symmetry was looked for, except any that an order of spins or orbitals brings, so the crystal may be unstable against one.", "The values with spin–orbit coupling rest on a further run, with no atom moved and the spins started along c. All the others leave it out. With Pa to Cm we haven't tested the coupling's effect on the formation energy against measurement, and it can differ much between functionals and between programs.", "The hull is built from a list of measured and predicted phases of these elements, in the same method. Most of those were relaxed by a learned potential and then loosely by DFT, which in a few left the potential's cell as it was.", "In our tests the cohesive energies of Th to Cm missed by up to 1 eV per atom.", "The density takes Pu's mass number as 244.", "Our list of phases has no other structure of this formula, so none was compared.", "A partly filled 5f shell has several states in r²SCAN, and a calculation can end in one that is up to 0.1 eV per atom above the lowest, with another gap and another ranking of the magnetic orders.", "The moments on plutonium are the spins alone, without the orbital moment, which opposes the spin and is usually as large or larger. The real moments on plutonium, and their order, may be quite different, or they may vanish. With five 5f electrons plutonium's real moment is about 1 μB at most, and with six it is zero, so a larger spin here doesn't mean a larger real moment.", "Plutonium has no stable isotope, so this crystal is radioactive.", "Its two gaps alone don't show whether spin–orbit coupling has inverted the bands.", "With spin–orbit coupling a gap in r²SCAN+rVV10 is usually too narrow, unless the bands are inverted, so it needn't be nearer the real one than the gap without.", "r²SCAN+rVV10 can choose the wrong magnetic order, or give one to a crystal that really has none."], "caution": "Some of these results are doubtful; see the notes after them.", "values": {"formation_energy_eV_per_atom": -2.484, "energy_above_hull_meV_per_atom": 101, "cohesive_energy_eV_per_atom": 4.33, "band_gap_eV": 0.57, "gap_is_direct": true, "least_direct_gap_eV": 0.57, "density_g_per_cm3": 3.62, "volume_Å3_per_atom": 34.71, "magnetic_order": "ferromagnetic", "kind_of_order_is_decided_in_this_method": false, "net_moment_μB_per_formula_unit": 6.0, "formation_energy_with_spin_orbit_eV_per_atom": -2.449, "band_gap_with_spin_orbit_eV": 0.36, "dimensions_of_bonding": 3, "is_polar": false, "nearest_neighbours_Å": {"La–Cl": 2.81, "Pu–Cl": 2.83, "Rb–Cl": 3.24}, "neighbours": {"Rb": "6 Cl at 3.24 Å [RbCl₆ octahedron, angles 85 to 95°]", "La": "6 Cl at 2.81 Å [LaCl₆ octahedron, angles 81 to 95°]", "Pu": "6 Cl at 2.83 Å [PuCl₆ octahedron, angles 80 to 95°]", "Cl": "1 La at 2.81 Å, 1 Pu at 2.83 Å and 1 Rb at 3.24 Å"}, "lowest_mixture_of_other_formulas": [{"formula": "Rb2LaCl5", "space_group": "Pnma", "share_of_atoms": 0.444, "formation_energy_eV_per_atom": -2.628, "structure_is_from": "the Materials Project"}, {"formula": "Pu2Cl5", "space_group": "C2/c", "share_of_atoms": 0.311, "formation_energy_eV_per_atom": -2.505, "structure_is_from": "OQMD"}, {"formula": "LaCl3", "space_group": "P6_3/m", "share_of_atoms": 0.222, "formation_energy_eV_per_atom": -2.871, "structure_is_from": "the Materials Project"}, {"formula": "Pu", "share_of_atoms": 0.022}], "energy_above_that_mixture_meV_per_atom": 101}, "structure": {"cell": {"a": 7.439, "c": 13.037}, "sites": [["Rb", "2b", 0, 0, 0], ["La", "2c", "1/3", "2/3", 0.25], ["Pu", "2d", "2/3", "1/3", 0.25], ["Cl", "12i", 0.0023, 0.3712, 0.131]], "relaxed_in": "r²SCAN+rVV10", "before_relaxation": {"source": "a calculated one from the Alexandria database", "space_group": "P-31c", "cell": {"a": 7.411, "c": 14.273}, "sites": [["Rb", "2b", 0, 0, 0], ["La", "2c", "1/3", "2/3", 0.25], ["Pu", "2d", "2/3", "1/3", 0.25], ["Cl", "12i", 0.0005, 0.3692, 0.1395]]}}, "notes_on_the_results": {"notes": ["Through its 6 Cl, La shares edges with 3 Pu. Through its 6 Cl, Pu shares edges with 3 La. That count leaves out Rb.", "The formation energy is relative to bcc Rb, double hcp La, distorted δ-Pu (not its usual form, antiferromagnetic in r²SCAN+rVV10, unlike the real metal) and Cl₂ molecules.", "The magnetic order is undecided, since the lowest states are too close to rank with confidence. The spins lie 7.4 Å or more apart and hardly couple, so they would be paramagnetic at all but the lowest temperatures.", "The band gap is direct, at M. Both edges of the gap belong to the majority spin. The conduction bands are as low at a point near k = (0.29, 0.24, 0.5), to within 0.01 eV. r²SCAN puts the filled 5f levels of plutonium too high and the empty ones too low, so the real gap may be much wider than r²SCAN's, as it was by 1.5 to 2 eV in our tests of three dioxides. Here k is in the reciprocal axes of the conventional cell."]}, "run_times": {"relaxation_and_ground_state": ["The learned potential PET-OMat, first guess at the structure, which DFT may not use (18 atoms): 10 s on 4 vCPUs (Intel Xeon).", "r²SCAN+rVV10 single point, 17 runs (spin-polarised): from 14 s (18 atoms, 48 k-points, light settings) to 4.6 min (36 atoms, 50 k-points, light settings) on 16 vCPUs, summing to 18 min.", "r²SCAN+rVV10 relaxation, 4 runs (spin-polarised): from 92 s (18 atoms, 48 k-points, 2 steps) to 12 min (36 atoms, 32 k-points, 2 steps) on 16 vCPUs (Intel Xeon), summing to 27 min.", "r²SCAN+rVV10 single point with band energies, 3 runs (18 atoms, spin-polarised): from 25 s (32 k-points, bands at 14 k-points) to 89 s (75 k-points, bands at 40 k-points) on 16 vCPUs, summing to 3.3 min.", "r²SCAN+rVV10+SOC single point with band energies, 2 runs (18 atoms, 32 k-points): 7.9 min (bands at 14 k-points) and 21 min (with a search for the band edges over many further k-points) on 16 vCPUs (Intel Xeon).", "Together these used 21 vCPU-hours."]}}